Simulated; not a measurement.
{"formula": "Cs2AgSbCl6", "space_group": "Fm-3m", "property": "relaxed structure and ground state", "method": {"name": "r²SCAN+D4", "program": "dft", "in_general": "The crystal is relaxed with density functional theory in a plane-wave PAW code, using r²SCAN+D4, with spin. That is r²SCAN, a meta-GGA functional, with the D4 correction for dispersion forces. DFT starts from a learned potential's guess (PET-MAD or PET-OMat) where that lies near the starting structure, and from the starting structure too where the guess goes far. A few collinear magnetic orders are tried wherever a moment survives, and the relaxation keeps the starting symmetry unless such an order lowers it. All this is at 0 K, for perfectly ordered crystals, without zero-point energy, spin–orbit coupling or a Hubbard U. D4 adds an attraction between pairs of atoms, whose strength goes by their elements, their numbers of neighbours and their estimated charges, and a term for triples. For many elements the pairs' strength can change abruptly with the number of neighbours, which put steps of up to 40 meV per atom in the energies of their measured crystals as we scaled the cells. Such steps turned up with Be, Na, Mg, K, Ca, Cr, Mn, Fe, Co, Ni, Rb, Sr, Tc, Ru, Pd, In, Sn, Cs, Ba, Eu, Re, Os, Tl and Pb, though seldom with some of them. Smaller ones, of up to about 7 meV per atom, also turned up with some of the other elements, most often Mo and W."}, "notes": ["The dispersion term of r²SCAN+D4 can change abruptly with an atom's number of neighbours. As we scaled measured crystals' cells, this put steps of up to 5 meV per atom in the energies of some with Cs. We didn't check this crystal or its elements' references for such a step. One could make its cell and energy wrong."], "values": {"volume_Å3_per_atom": 30.33, "density_g_per_cm3": 3.88, "formation_energy_eV_per_atom": -1.557, "band_gap_eV": 1.62, "least_direct_gap_eV": 2.67, "magnetic_order": "none"}, "structure": {"cell": {"a": 10.665}, "sites": [["Cs", "8c", 0.25, 0.25, 0.25], ["Ag", "4a", 0, 0, 0], ["Sb", "4b", 0.5, 0.5, 0.5], ["Cl", "24e", 0.2518, 0, 0]], "relaxed_in": "r²SCAN+D4", "starting_structure": "a measured one from the Crystallography Open Database", "before_relaxation": {"space_group": "Fm-3m", "cell": {"a": 10.664}, "sites": [["Cs", "8c", 0.25, 0.25, 0.25], ["Ag", "4a", 0, 0, 0], ["Sb", "4b", 0.5, 0.5, 0.5], ["Cl", "24e", 0.2537, 0, 0]]}}, "measured": ["Measured at 213 K: a = 10.664 Å (Tran et al., Materials Horizons, 2017; COD 1546185). The relaxed volume is the same. In the measured cell, the relaxed fractional coordinates put every atom within 0.02 Å of its measured place."], "notes_on_the_results": {"notes": ["Relaxed Cs₂AgSbCl₆: space group Fm-3m, 10 atoms in the primitive cell, 30.33 Å³ per atom, 3.88 g/cm³", "Neighbours: Cs has 12 Cl at 3.77 Å [CsCl₁₂ cuboctahedron]. Ag has 6 Cl at 2.69 Å [AgCl₆ octahedron]. Sb has 6 Cl at 2.65 Å [SbCl₆ octahedron]. Cl has 1 Sb at 2.65 Å, 1 Ag at 2.69 Å (Sb–Cl–Ag 180°) and 4 Cs at 3.77 Å.", "Formation energy: −1.557 eV per atom, from bcc Cs (space group Im-3m), fcc Ag (space group Fm-3m), rhombohedral Sb (space group R-3m) and Cl₂ molecules.", "Magnetism: no moments survive from a start with parallel spins.", "Band gap (r²SCAN+D4): 1.62 eV, indirect, from X to L. The least direct gap is 2.67 eV, at a point near k = (0.78, 0.44, 0.22). Here k is in the reciprocal axes of the conventional cell."]}, "run_times": {"this_calculation": ["r²SCAN+D4 single point, 2 runs (10 atoms): 6 s (5×5×5 k-mesh) and 8 s (3×3×3 k-mesh, spin-polarised) on 4 vCPUs.", "r²SCAN+D4 relaxation (10 atoms, 3×3×3 k-mesh, 4 steps): 7 s on 4 vCPUs (AMD EPYC).", "r²SCAN+D4 single point with band energies, 2 runs (10 atoms, 3×3×3 k-mesh): 8 s (bands at 14 k-points) and 10 s (bands at 22 k-points) on 4 vCPUs (Intel Xeon).", "Together these used 2.6 vCPU-minutes."]}}